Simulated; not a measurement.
{"formula": "SbPO4", "space_group": "P2_1/m", "property": "Seebeck coefficient against doping and temperature", "of": {"carriers": "electrons"}, "method": {"name": "Boltzmann equation at a constant relaxation time, on r²SCAN's bands with spin–orbit coupling and without rVV10", "program": "The DFT code and BoltzTraP2 26.3.1"}, "notes": ["BoltzTraP2 interpolated the bands from 410 k-points that symmetry leaves distinct, and misses further points near the edges by about 1 meV.", "Each mass is that of one parabolic band with as many electrons and the same conductivity or Seebeck coefficient.", "The values without an axis are for grains of all orientations side by side. In so low a symmetry the axes are the conductivity's principal ones, which are found anew at each doping and temperature.", "While one sign of carrier conducts, the coefficient depends on how the relaxation time changes with energy, and not on its length. The second set of values has scattering in proportion to the density of states, which in doped crystals missed measurements by more, nearly always falling short, and sometimes had the wrong sign.", "Doping only moves the Fermi level in the static crystal's bands, which is crude at 10²¹ per cm³. Phonon drag and polarons are left out, and whether the crystal can be so doped or so heated isn't calculated.", "The remaining notes are on the crystal's structure and ground state.", "The gap in r²SCAN+rVV10 is typically 20 to 30% too narrow, by our tests."], "caution": "Some of these results are doubtful; see the notes after them.", "structure": {"cell": {"a": 4.728, "b": 6.761, "c": 5.069, "beta": 94.91}, "sites": [["Sb", "2e", 0.2044, 0.25, 0.1733], ["P", "2e", 0.7227, 0.25, 0.6083], ["O", "2e", 0.3948, 0.25, 0.5523], ["O", "2e", 0.8277, 0.25, 0.3251], ["O", "4f", 0.1758, 0.5698, 0.2301]], "relaxed_in": "r²SCAN+rVV10", "starting_structure": "a calculated one from the Materials Project"}, "values": {"net_doping_per_cm3": [1e+18, 1e+19, 1e+20, 1e+21], "seebeck_coefficient_microvolt_per_K": {"300 K": [-662, -464, -272, -120], "600 K": [-765, -567, -370, -184], "900 K": [-809, -610, -412, -217]}, "seebeck_coefficient_with_scattering_by_density_of_states_microvolt_per_K": {"300 K": [-598, -400, -209, -88], "600 K": [-711, -513, -318, -149], "900 K": [-768, -570, -373, -186]}, "seebeck_coefficient_by_axis_microvolt_per_K": {"best conducting": {"300 K": [-660, -462, -270, -111], "600 K": [-756, -558, -361, -175], "900 K": [-800, -602, -404, -209]}, "second": {"300 K": [-623, -426, -316, -138], "600 K": [-787, -589, -390, -192], "900 K": [-818, -619, -421, -221]}, "third": {"300 K": [-709, -511, -235, -122], "600 K": [-763, -565, -371, -201], "900 K": [-824, -625, -428, -237]}}, "conductivity_over_relaxation_time_1e18_per_ohm_m_s": {"300 K": [0.01, 0.1, 1.0, 9.6], "600 K": [0.0099, 0.099, 0.99, 9.8], "900 K": [0.0097, 0.097, 0.96, 9.6]}, "conductivity_over_relaxation_time_by_axis_1e18_per_ohm_m_s": {"best conducting": {"300 K": [0.019, 0.19, 1.9, 17], "600 K": [0.018, 0.18, 1.7, 17], "900 K": [0.016, 0.16, 1.6, 16]}, "second": {"300 K": [0.0061, 0.061, 0.61, 7.6], "600 K": [0.0074, 0.074, 0.75, 8.1], "900 K": [0.0077, 0.077, 0.78, 7.9]}, "third": {"300 K": [0.0059, 0.059, 0.57, 3.8], "600 K": [0.0048, 0.048, 0.47, 4.6], "900 K": [0.0049, 0.049, 0.49, 4.9]}}, "fermi_level_above_the_conduction_band_bottom_eV": {"300 K": [-0.13, -0.08, -0.01, 0.08], "600 K": [-0.33, -0.21, -0.09, 0.06], "900 K": [-0.54, -0.36, -0.18, 0.02]}, "conductivity_mass_in_electron_masses": {"300 K": [2.7, 2.7, 2.7, 2.9], "600 K": [2.8, 2.8, 2.8, 2.9], "900 K": [2.9, 2.9, 2.9, 2.9]}, "seebeck_mass_in_electron_masses": {"300 K": [3.7, 3.7, 3.8, 4.5], "600 K": [4.1, 4.1, 4.1, 4.2], "900 K": [3.8, 3.8, 3.8, 3.7]}, "highest_power_factor_over_relaxation_time_1e10_W_per_m_K2_s": {"300 K": 14, "600 K": 33, "900 K": 45}, "doping_at_that_power_factor_per_cm3": {"300 K": 1e+21, "600 K": 1e+21, "900 K": 1e+21}, "seebeck_coefficient_at_that_power_factor_microvolt_per_K": {"300 K": -120, "600 K": -184, "900 K": -217}, "gap_of_these_bands_eV": 4.61}, "ground_state": {"method": "r²SCAN+rVV10", "program": "dft", "energy_above_hull_meV_per_atom": 0, "magnetic_order": "none"}, "notes_on_the_results": {"notes": ["The bands have a gap of 4.61 eV, against a gap of 4.65 eV without spin–orbit coupling.", "Within 0.3 eV of their bottom, the conduction bands have minima at the zone-boundary point k = (0.5, 0, 0) (one valley), at the zone-boundary point k = (0, 0, 0.5) (one valley, 0.08 eV higher) and at the zone-boundary point k = (0.5, 0.5, 0) (one valley, 0.09 eV higher). Here k is in the reciprocal axes of the conventional cell. Valleys with a barrier of under 15 meV between them count as one.", "The highest power factor is sought among the dopings of 10¹⁷ to 10²¹ per cm³ that give the coefficient the carriers' own sign, and leave the Fermi level within 0.5 eV of the gap. At 300, 600 and 900 K it is still rising at one of those limits."], "on_the_method": {"known_error": "In our only tests with gaps over 1 eV in r²SCAN, on three oxides and TiCoSb, whose gaps reach 2.2 eV, it fell short of all 14 measured coefficients, typically by a third."}}, "run_times": {"this_property": ["r²SCAN single point, 2 runs (12 atoms): 7 s (60 k-points) and 16 s (240 k-points) on 4 vCPUs (AMD EPYC).", "r²SCAN single point with band energies (12 atoms, 60 k-points, bands at 128 k-points): 8 s on 16 vCPUs (AMD EPYC).", "r²SCAN single point with band energies (12 atoms, 60 k-points, bands at 29 k-points): 10 s on 4 vCPUs (AMD EPYC).", "r²SCAN+SOC single point with band energies, 3 runs (12 atoms, 60 k-points): from 14 s (bands at 73 k-points) to 37 s (bands at 299 k-points) on 16 vCPUs (AMD EPYC), summing to 70 s.", "BoltzTraP2, band interpolation and Boltzmann transport (12 atoms, 8 bands, 410 irreducible k-points): 6 s on 4 vCPUs (AMD EPYC).", "BoltzTraP2, band interpolation and search for valleys (12 atoms, 8 bands, 410 irreducible k-points): 3 s on 4 vCPUs (AMD EPYC).", "Together these used 24 vCPU-minutes."]}}